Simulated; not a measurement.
{"formula": "RbMgH3", "space_group": "P6_3/mmc", "property": "orbital make-up of the electronic states", "method": {"name": "r²SCAN, with Löwdin's projections of the states", "program": "our DFT code", "known_error": "In our tests on 61 crystals, our DFT code and VASP agreed within 0.05 eV on a centre and 1 point on a share nine times in ten, but another choice of orbitals often changes a share by 10 to 60% of itself, and typically moves a centre by 0.1 eV, or by 0.3 for an early metal's d and 0.7 for a metal's p."}, "notes": ["Our DFT code projects the states on free atoms' orbitals, made orthogonal by Löwdin's method, and our own script averages over energy, so counts and shares are approximate.", "A shell's centre is the mean energy of the middle 80% of its filled states, over all its element's atoms, and its marks are the means around their 10% and 90% points. Its count includes its share of the bonds, so a formally empty shell has one too.", "Energies are from the valence-band top, and states are counted down to −12 eV, or −17 for Rb 4p. A shell may have gaps between its marks, so its centre is a mean and needn't be a level. Weight in a distant band can pull a mark far out, and the centre too.", "The shares of the highest filled and the lowest empty state are means over any states that are degenerate with them. Those within 0.3 eV can differ, since a flatter band nearby can outweigh that state.", "These states are calculated without spin–orbit coupling, which would split Rb 4p.", "The remaining notes are on the crystal's structure and ground state.", "The gap in r²SCAN is typically 20 to 30% too narrow, by our tests."], "caution": "Some of these results are doubtful; see the notes after them.", "values": {"filled_shells": {"Rb 4p": {"electrons_per_atom": 6.0, "centre_eV": -10.03, "lower_mark_eV": -10.3, "upper_mark_eV": -9.8}, "H 1s": {"electrons_per_atom": 1.7, "centre_eV": -1.69, "lower_mark_eV": -3.8, "upper_mark_eV": -0.5}}, "shares_within_0.3_eV_of_the_valence_band_top_percent": {"H 1s": 97, "the rest": 3}, "shares_within_0.3_eV_of_the_conduction_band_bottom_percent": {"H 1s": 3, "the rest": 97}, "shares_of_the_highest_filled_state_percent": {"H 1s": 98, "the rest": 2}, "shares_of_the_lowest_empty_state_percent": {"the rest": 100}}, "structure": {"cell": {"a": 5.885, "c": 14.271}, "sites": [["Rb", "2b", 0, 0, 0.25], ["Rb", "4f", "1/3", "2/3", 0.0956], ["Mg", "2a", 0, 0, 0], ["Mg", "4f", "1/3", "2/3", 0.654], ["H", "6h", 0.5239, 0.0478, 0.25], ["H", "12k", 0.166, 0.332, 0.5798]], "relaxed_in": "r²SCAN", "starting_structure": "a calculated one from the Materials Project"}, "ground_state": {"method": "r²SCAN", "program": "our DFT code", "energy_above_hull_meV_per_atom": 0, "magnetic_order": "none"}, "notes_on_the_results": {"notes": ["The highest energy at which Rb 4p holds most of the states is −9.80 eV, and the next band begins 4.60 eV above that.", "The rest of the states lies in shells that aren't named, such as most elements' outer s, or in no orbital, as between the atoms. At the conduction-band bottom it is so large that the named shells are a poor description. Most metals' empty p shells aren't projected on, so their neighbours' counts and shares take in part of that weight."]}, "run_times": {"this_property": ["Our DFT code, r²SCAN single point with density of states (30 atoms, 75 k-points, 484-point k-mesh for the density of states): 19 s on 16 vCPUs (AMD EPYC)."]}}